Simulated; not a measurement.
{"formula": "Cu2SiTe3", "space_group": "Imm2", "property": "surface energy and work function", "of": {"face": "(0 1 1)", "terminations": ["half a plane of Cu, with Te at 0.48 Å and Si at 1.91 Å beneath it as cut", "half a plane of Cu, with Te at 1.26 Å and Cu at 1.76 Å beneath it as cut"]}, "method": {"name": "r²SCAN+rVV10 on a slab", "program": "dft", "known_error": "In our r²SCAN tests, work functions were 0.2 eV too low on average and up to 0.7 (37 faces of 16 crystals), and five elements' mean surface energies within 21% of measurement; compounds' are untested."}, "notes": ["The surface stress is rough: in our test on one face of a metal, it went from 0.8 to 1.9 N/m with the mesh and the thickness.", "The cut leaves half of one plane on each side, and a face that ends in a whole plane can have very different values.", "The cut breaks 10.4 Cu–Te (2.53 to 2.56 Å) bonds per nm², for the two new faces together.", "The slab's two sides differ, so its energy and stress are their means, and any pair of numbers is in the order of the terminations.", "The slab is bare and stoichiometric. A learned potential (PET-OMat) chose its cut and starting positions, from which r²SCAN+rVV10 relaxed it, with its middle held. A reconstruction may have been missed, and no other thickness was tried.", "The values leave out spin–orbit coupling.", "The remaining notes are on the crystal's structure and ground state.", "r²SCAN+rVV10 puts Cu's and Ag's filled d levels too high, so such a compound's gap is typically 0.6 to 1.1 eV too narrow, and can close."], "caution": "Some of these results are doubtful; see the notes after them.", "values": {"mean_surface_energy_J_per_m2": 0.52, "work_function_eV": [4.47, 4.18], "mean_tensile_surface_stress_averaged_over_directions_N_per_m": 0.0, "outer_atoms_move_out_from_slab_middle_A": [{"Cu": -0.87}, {"Cu": -1.54}]}, "structure": {"cell": {"a": 4.212, "b": 12.439, "c": 5.872}, "sites": [["Cu", "4d", 0, 0.3338, 0], ["Si", "2a", 0, 0, 0.0266], ["Te", "2b", 0, 0.5, 0.2564], ["Te", "4d", 0, 0.1693, 0.2599]], "relaxed_in": "r²SCAN+rVV10", "starting_structure": "a calculated one from the Materials Project", "slab": {"atoms": 36, "thickness_A": 15.9, "surface_cell": {"a": 7.19, "b": 8.42, "gamma": 107.0}}}, "ground_state": {"method": "r²SCAN+rVV10", "program": "dft", "energy_above_hull_meV_per_atom": 24, "magnetic_order": "none"}, "notes_on_the_results": {"notes": ["Relaxing forms new Cu–Cu bonds of 2.51 Å.", "It moves Cu atoms by up to 2.2 Å, so the values are of a face that has rearranged, and may no longer end as it was cut.", "Another cut of this face gives 0.57 J/m², as the mean of its two sides."]}, "run_times": {"this_property": ["The learned potential PET-OMat, first guess at the structure, which DFT may not use (6 atoms): 8 s on 4 vCPUs (AMD EPYC).", "The learned potential PET-OMat, screening and relaxations of candidate slabs, 4 runs (at most 112 atoms): from 40 s (1 face) to 4.0 min (14 faces) on 16 vCPUs (AMD EPYC), summing to 6.7 min.", "r²SCAN+rVV10 relaxation in a fixed cell, 4 runs (cell with vacuum): from 36 s (18 atoms, 63 k-points, 6 steps) to 2.2 min (36 atoms, 30 k-points, 7 steps) on 16 vCPUs (AMD EPYC), summing to 5.2 min.", "r²SCAN+rVV10 single point, 8 runs: from 20 s (6 atoms, 1,216 k-points) to 1.9 min (36 atoms, 56 k-points, cell with vacuum) on 16 vCPUs (AMD EPYC), summing to 6.9 min.", "Together these used 5.0 vCPU-hours.", "These runs were for 4 cuts of its faces together."]}}